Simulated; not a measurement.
{"material": "amorphous SiO₂/largely crystalline HfO₂ with an oxide layer of 75% U and 25% Be", "family": "dipole layers between amorphous silica and largely crystalline hafnia", "design": {"dopant": "Be", "codopant": "U", "share": 75}, "added_cations_1e14_per_cm2": {"Be": 1.81, "U": 5.44}, "method": "Learned potentials made this structure. NEP89 quenched the two films, and PET-MAD relaxed them, and then, with every mass set to 25 u, melted the middle of the stack at 5000 K, held it at 3200 K for 4.5 ps, cooled it to 1400 K in 9 ps and then to 100 K, and relaxed it. r²SCAN at 500 eV (PAW, Γ point, dipole correction) then relaxed it for up to 12 steps, towards 0.12 eV/Å. Atoms tagged 0 stayed where the potentials put them, and those tagged 2 moved as one body. The undoped stacks' and crystalline oxides' values were calculated beforehand in the DFT code, with the same PAW files. A threshold shift is the vacuum step of a blank, which is the same stack with a layer of HfO₂, less this stack's.", "check_against_measurements": "This method missed its check: for six elements, differences between mean shifts were 0.32 V off, where 0.25 was allowed and predicting no change gives 0.44. That supports a large change's direction, and not its size. The other quantities are unchecked. No measured shift was compared for Be. No measured shift was compared for U.", "limits": "There is no silicon channel, gate metal or fixed charge, and the layer was put at the interface by hand. The potentials have no explicit long-range electrostatics. PET-MAD's energies favour large dipoles more than r²SCAN's do, so it probably exaggerates differences between layers. The slab's free faces can set its gap. The melt's height is fixed by an assumed volume for each oxide, which the added thickness mostly repeats.", "note": "This is one small glass. Its step scatters from glass to glass by 0.6 to 1.2 V, depending on the layer, so only the mean of many is a prediction. A state's shares are as the DFT code divides it among the atoms, and another division would give other shares.", "zero_of_the_shifts": "The blank only adds HfO₂ to HfO₂, which should shift nothing, yet its vacuum step lies 0.26 ± 0.05 V from that of the stack with no layer, for an unknown cause. So the zero of these shifts is unsure by about that much, and those from the blank were mostly more negative than the measured ones. This layer's mean shift is negative from the blank and positive from the stack with no layer, so the calculation doesn't show which way it moves a threshold.", "threshold_shift_of_all_cells_V": {"mean": -0.044, "standard_error": 0.062, "cells": 123, "mean_from_the_stack_with_no_layer": 0.228}, "r2SCAN": {"vacuum_step_hafnia_less_silica_eV": -1.247, "slab_gap_eV": 1.032, "highest_filled_state_shares": {"O": 0.94, "Si": 0.0, "Hf": 0.05, "Be": 0.0, "U": 0.01}, "lowest_empty_state_shares": {"O": 0.11, "Si": 0.0, "Hf": 0.01, "Be": 0.0, "U": 0.88}, "threshold_shift_V": -0.607, "largest_force_left_eV_per_angstrom": 0.111, "dopants": {"Be": {"effective_coordination_number": 3.57, "oxygen_bond_angstrom": 1.633, "share_of_its_oxygens_on_Si": 0.38, "share_of_its_oxygens_on_Hf": 0.5}, "U": {"effective_coordination_number": 4.85, "oxygen_bond_angstrom": 2.042, "share_of_its_oxygens_on_Si": 0.26, "share_of_its_oxygens_on_Hf": 0.65}}, "Si_O_Si_bridges": 39, "oxygens_on_one_Si": 18, "O_O_bonds": 0}, "structure_from_the_learned_potentials": {"cell_angstrom": [10.5, 10.5, 30.0], "elements": "O O O O O O O O O O Si O O Si O Si O Si Si Si O O Si O Si Si O O O O O O O O O Si Si Si Si O O O O Si Si Si Si O O O O O O Si O Si Si Si O Si Si O O O Si O O O O O O O Hf O O Hf O O O Hf Hf O Hf O Hf Hf Hf Hf O Hf O O Hf O O O Hf Hf Hf O O O O O O O O O O O O Hf Hf O Hf Hf O O O Hf O O Hf O O O O O Hf O O O O O O Hf O O Hf O O O O Hf Be O O O O O O O U O O O O U O U U O U Be O O O O O U O O", "tags": "0000001010011001100101110011100000010111111100110101001010111010101111111112112222111122112121221122222111122212112212111111212121221221221122221111111111111111111111111111", "positions_angstrom": [[5.554, 1.892, 6.39], [6.562, 4.452, 5.881], [10.26, 9.547, 7.827], [0.335, 1.472, 8.946], [4.855, 10.169, 7.754], [3.696, 0.195, 5.413], [7.508, 5.472, 12.252], [0.95, 10.071, 5.5], [6.184, 7.265, 14.032], [6.982, 8.707, 7.855], [5.445, 3.518, 6.684], [1.891, 7.185, 16.336], [5.421, 1.237, 11.728], [2.313, 3.588, 6.317], [0.058, 5.784, 8.092], [4.573, 6.397, 9.812], [3.852, 3.595, 11.52], [0.138, 5.9, 6.478], [1.889, 1.726, 8.549], [3.85, 3.271, 17.945], [4.656, 7.613, 8.659], [1.14, 7.107, 10.048], [9.252, 9.82, 14.681], [4.128, 6.98, 11.208], [2.177, 0.62, 5.873], [10.296, 10.442, 9.155], [7.834, 3.887, 10.12], [2.857, 9.53, 14.671], [3.588, 1.882, 13.514], [8.821, 9.131, 5.796], [3.919, 3.954, 6.226], [5.776, 3.847, 8.274], [0.394, 7.495, 6.128], [2.238, 0.575, 7.482], [6.264, 9.827, 5.614], [5.697, 10.103, 11.609], [7.304, 8.705, 6.241], [4.65, 2.497, 12.453], [0.465, 5.68, 9.691], [0.231, 9.104, 14.779], [9.046, 10.498, 10.216], [6.074, 5.784, 9.962], [3.643, 5.093, 9.376], [2.934, 3.834, 10.177], [7.601, 5.665, 6.324], [6.919, 4.729, 9.078], [8.825, 9.758, 11.694], [3.964, 9.5, 20.523], [7.612, 5.646, 7.946], [5.714, 3.492, 13.266], [9.173, 5.46, 5.877], [9.208, 10.407, 13.157], [2.057, 3.175, 7.865], [10.387, 9.056, 6.284], [1.002, 9.732, 10.031], [5.102, 0.3, 6.27], [0.713, 6.598, 17.274], [5.566, 8.991, 8.62], [1.389, 4.429, 10.225], [0.877, 8.412, 10.962], [8.621, 4.639, 11.372], [7.103, 7.134, 5.787], [10.01, 3.572, 16.34], [1.957, 2.213, 5.451], [8.436, 7.601, 16.44], [1.336, 4.87, 5.967], [1.986, 8.423, 12.148], [4.675, 9.261, 12.566], [9.848, 8.463, 11.597], [9.605, 5.636, 10.559], [2.818, 2.182, 9.815], [5.548, 9.641, 10.073], [10.16, 4.226, 14.256], [1.543, 4.731, 20.546], [5.286, 5.182, 15.672], [1.425, 7.233, 23.054], [8.499, 8.566, 17.728], [8.166, 1.738, 20.981], [8.425, 5.867, 24.53], [10.175, 4.568, 24.159], [4.928, 1.984, 23.057], [4.928, 5.864, 24.526], [10.038, 0.977, 20.404], [4.889, 1.893, 20.956], [0.983, 3.12, 17.749], [5.236, 9.428, 18.82], [6.673, 9.816, 24.156], [6.678, 4.571, 24.157], [8.534, 9.735, 20.916], [6.678, 6.046, 20.326], [6.674, 8.344, 22.764], [8.616, 6.921, 20.592], [1.424, 1.982, 23.058], [3.616, 7.324, 18.656], [1.424, 8.673, 24.579], [8.423, 0.615, 24.534], [3.247, 0.958, 20.339], [9.382, 8.666, 19.5], [10.173, 9.818, 24.157], [3.176, 3.094, 22.773], [10.176, 3.094, 22.771], [8.422, 8.674, 24.576], [4.929, 3.424, 24.584], [3.926, 4.895, 18.223], [0.554, 7.613, 18.559], [1.439, 1.57, 20.992], [4.027, 0.788, 15.928], [4.922, 0.615, 24.529], [10.175, 8.344, 22.767], [3.175, 8.345, 22.767], [4.855, 6.863, 20.983], [8.425, 7.232, 23.052], [7.797, 0.786, 17.365], [9.09, 5.17, 18.432], [4.924, 7.232, 23.052], [3.176, 4.568, 24.159], [1.172, 1.342, 16.788], [1.426, 5.863, 24.528], [1.964, 7.24, 20.86], [6.445, 2.861, 19.935], [7.922, 4.328, 20.671], [8.266, 4.783, 14.823], [9.8, 4.81, 20.288], [6.467, 0.26, 19.622], [8.426, 3.425, 24.584], [7.863, 2.567, 18.467], [10.172, 5.815, 22.572], [0.632, 9.687, 20.068], [8.425, 1.981, 23.059], [7.209, 6.564, 16.567], [1.425, 3.422, 24.587], [3.168, 0.566, 22.573], [3.238, 10.293, 18.49], [3.175, 5.817, 22.573], [10.171, 0.566, 22.574], [2.291, 8.638, 19.39], [4.925, 8.672, 24.58], [6.672, 0.566, 22.573], [5.218, 6.332, 17.434], [5.128, 4.456, 20.565], [1.422, 0.614, 24.531], [6.677, 5.816, 22.569], [6.678, 3.095, 22.77], [3.174, 9.819, 24.157], [7.335, 0.25, 20.992], [1.133, 5.142, 17.815], [9.285, 0.29, 18.658], [3.46, 7.118, 13.756], [6.169, 0.155, 14.274], [8.266, 8.546, 15.104], [8.935, 0.447, 15.776], [2.743, 2.652, 19.007], [8.034, 4.185, 17.006], [1.036, 2.591, 14.355], [0.691, 5.899, 14.034], [2.934, 3.218, 16.593], [10.331, 2.967, 19.466], [2.428, 1.463, 15.191], [6.166, 7.593, 18.924], [5.156, 9.402, 15.023], [3.283, 5.591, 20.392], [7.3, 2.67, 16.138], [6.214, 5.405, 13.869], [3.691, 7.999, 12.223], [9.466, 3.772, 12.441], [6.493, 5.002, 18.526], [9.821, 6.708, 16.398], [7.235, 9.611, 11.876], [4.661, 8.064, 16.298], [1.755, 7.792, 14.319], [5.239, 2.551, 18.263], [6.164, 10.11, 17.063]]}, "structure_after_r2SCAN": {"cell_angstrom": [10.5, 10.5, 30.0], "elements": "O O O O O O O O O O Si O O Si O Si O Si Si Si O O Si O Si Si O O O O O O O O O Si Si Si Si O O O O Si Si Si Si O O O O O O Si O Si Si Si O Si Si O O O Si O O O O O O O Hf O O Hf O O O Hf Hf O Hf O Hf Hf Hf Hf O Hf O O Hf O O O Hf Hf Hf O O O O O O O O O O O O Hf Hf O Hf Hf O O O Hf O O Hf O O O O O Hf O O O O O O Hf O O Hf O O O O Hf Be O O O O O O O U O O O O U O U U O U Be O O O O O U O O", "tags": "0000001010011001100101110011100000010111111100110101001010111010101111111112112222111122112121221122222111122212112212111111212121221221221122221111111111111111111111111111", "positions_angstrom": [[5.554, 1.892, 6.39], [6.562, 4.452, 5.881], [10.26, 9.547, 7.827], [0.335, 1.472, 8.946], [4.855, 10.169, 7.754], [3.696, 0.195, 5.413], [7.606, 5.559, 12.18], [0.95, 10.071, 5.5], [6.186, 7.296, 13.917], [6.982, 8.707, 7.855], [5.445, 3.518, 6.684], [1.967, 7.313, 16.238], [5.528, 1.242, 11.644], [2.313, 3.588, 6.317], [0.058, 5.784, 8.092], [4.58, 6.396, 9.791], [3.962, 3.621, 11.408], [0.138, 5.9, 6.478], [1.889, 1.726, 8.549], [3.974, 3.341, 17.722], [4.656, 7.613, 8.659], [1.189, 7.117, 10.031], [9.301, 9.898, 14.571], [4.15, 6.967, 11.199], [2.177, 0.62, 5.873], [10.296, 10.442, 9.155], [7.857, 3.89, 10.1], [2.934, 9.574, 14.63], [3.684, 1.909, 13.363], [8.821, 9.131, 5.796], [3.919, 3.954, 6.226], [5.776, 3.847, 8.274], [0.394, 7.495, 6.128], [2.238, 0.575, 7.482], [6.264, 9.827, 5.614], [5.765, 10.107, 11.582], [7.304, 8.705, 6.241], [4.769, 2.528, 12.326], [0.509, 5.693, 9.664], [0.31, 9.247, 14.675], [9.031, 10.474, 10.183], [6.074, 5.773, 9.971], [3.642, 5.118, 9.314], [2.966, 3.843, 10.118], [7.601, 5.665, 6.324], [6.919, 4.729, 9.078], [8.848, 9.744, 11.651], [4.059, 9.613, 20.295], [7.612, 5.646, 7.946], [5.834, 3.521, 13.117], [9.173, 5.46, 5.877], [9.246, 10.491, 13.053], [2.057, 3.175, 7.865], [10.387, 9.056, 6.284], [1.018, 9.755, 10.024], [5.102, 0.3, 6.27], [0.763, 6.68, 17.127], [5.566, 8.991, 8.62], [1.425, 4.443, 10.218], [0.906, 8.424, 10.925], [8.675, 4.655, 11.308], [7.103, 7.134, 5.787], [10.098, 3.653, 16.178], [1.957, 2.213, 5.451], [8.502, 7.675, 16.266], [1.336, 4.87, 5.967], [2.041, 8.464, 12.097], [4.703, 9.294, 12.528], [9.892, 8.463, 11.588], [9.649, 5.664, 10.525], [2.825, 2.182, 9.808], [5.587, 9.634, 10.066], [10.269, 4.258, 14.127], [1.651, 4.877, 20.335], [5.428, 5.142, 15.546], [1.541, 7.368, 22.835], [8.547, 8.655, 17.543], [8.253, 1.861, 20.751], [8.541, 6.002, 24.311], [10.291, 4.703, 23.94], [5.044, 2.119, 22.838], [5.044, 6.0, 24.307], [10.15, 1.098, 20.211], [5.024, 2.0, 20.725], [1.093, 3.209, 17.593], [5.316, 9.468, 18.609], [6.789, 9.952, 23.937], [6.794, 4.706, 23.938], [8.65, 9.861, 20.744], [6.802, 6.176, 20.142], [6.79, 8.479, 22.545], [8.717, 7.048, 20.391], [1.54, 2.117, 22.839], [3.668, 7.354, 18.538], [1.54, 8.808, 24.36], [8.539, 0.75, 24.315], [3.366, 1.069, 20.135], [9.463, 8.807, 19.304], [10.289, 9.954, 23.938], [3.292, 3.229, 22.554], [10.292, 3.229, 22.552], [8.538, 8.809, 24.357], [5.045, 3.559, 24.364], [4.026, 4.959, 18.007], [0.597, 7.679, 18.412], [1.561, 1.685, 20.772], [4.152, 0.89, 15.756], [5.038, 0.75, 24.31], [10.291, 8.479, 22.548], [3.291, 8.48, 22.548], [4.969, 7.012, 20.767], [8.541, 7.367, 22.833], [7.82, 0.852, 17.259], [9.19, 5.271, 18.236], [5.04, 7.368, 22.833], [3.292, 4.703, 23.94], [1.263, 1.435, 16.606], [1.542, 5.998, 24.308], [2.055, 7.377, 20.656], [6.546, 3.044, 19.761], [8.047, 4.461, 20.494], [8.317, 4.833, 14.696], [9.907, 4.945, 20.086], [6.62, 0.274, 19.345], [8.542, 3.56, 24.365], [7.982, 2.679, 18.302], [10.288, 5.95, 22.352], [0.734, 9.808, 19.853], [8.541, 2.117, 22.84], [7.286, 6.628, 16.382], [1.541, 3.557, 24.368], [3.284, 0.701, 22.354], [3.32, 10.355, 18.247], [3.291, 5.952, 22.354], [10.287, 0.701, 22.355], [2.346, 8.775, 19.152], [5.041, 8.808, 24.361], [6.788, 0.702, 22.354], [5.32, 6.386, 17.242], [5.227, 4.598, 20.402], [1.538, 0.749, 24.312], [6.793, 5.951, 22.35], [6.794, 3.23, 22.551], [3.29, 9.955, 23.938], [7.453, 0.373, 20.771], [1.223, 5.226, 17.622], [9.383, 0.384, 18.473], [3.486, 7.175, 13.728], [6.228, 0.194, 14.138], [8.343, 8.59, 14.912], [8.956, 0.499, 15.67], [2.865, 2.726, 18.781], [8.108, 4.216, 16.833], [1.157, 2.716, 14.178], [0.762, 5.949, 13.915], [3.051, 3.275, 16.364], [10.44, 3.081, 19.277], [2.519, 1.529, 15.026], [6.252, 7.643, 18.706], [5.165, 9.485, 14.908], [3.382, 5.759, 20.174], [7.386, 2.67, 15.983], [6.314, 5.441, 13.748], [3.73, 8.019, 12.181], [9.5, 3.771, 12.365], [6.595, 5.06, 18.376], [9.909, 6.816, 16.205], [7.271, 9.538, 11.867], [4.722, 8.137, 16.245], [1.766, 7.846, 14.231], [5.37, 2.644, 18.059], [6.206, 10.168, 16.841]]}, "run_times": ["melt and quench of 2 cells with the learned potential PET-MAD, 64 runs (172 atoms): 2,895 to 4,950 s each on 4 vCPUs (AMD EPYC, Intel Xeon).", "r²SCAN relaxation, 128 runs (172 atoms): 465 to 4,455 s each on 16 vCPUs (AMD EPYC, Intel Xeon).", "HSE06 single point, 4 runs (172 atoms): 569 to 924 s each on 16 vCPUs (AMD EPYC)."]}